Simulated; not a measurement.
{"formula": "NaSbS2", "space_group": "C2/c", "property": "formation and cohesive energy", "units": {"formation energy": "eV per atom", "cohesive energy": "eV per atom"}, "notes": ["These energies are for 0 K, without zero-point motion, and without spin–orbit coupling unless their method names it.", "The starting structure is a measured one from the Crystallography Open Database, with 8 atoms in the primitive cell.", "It was published in P-1, but has C2/c within 0.1 Å.", "A method without structure_from relaxed the crystal itself. Its time sums all of its runs on this crystal, with any search of magnetic orders. A method with structure_from starts from that ground state, whose runs its time leaves out, and so does one with relaxed_again_from, which then relaxes the crystal by its own method. Runs on elements and free atoms, which many crystals share, are mostly left out too. Machines differ, so like runs' times can differ severalfold. K-points are counted before symmetry."], "calculated": {"the local density approximation": [{"method": "LDA", "program": "our DFT code", "notes": ["Its PAW files were made for PBE, and in tests two programs' LDA formation energies typically differed by 0.01 eV per atom, and by 0.02 in oxides."], "values": {"formation energy": -0.724}, "vCPU_hours": 0.35, "longest_run": "Our DFT code, LDA single point (8 atoms, 4×4×4 k-mesh, spin-polarised): 35 s on 4 vCPUs (Intel Xeon)"}], "GGAs": [{"method": "BLYP", "program": "our DFT code", "values": {"formation energy": -0.725}, "vCPU_hours": 0.27, "longest_run": "Our DFT code, BLYP relaxation (8 atoms, 180 k-points, 8 steps): 40 s on 16 vCPUs (AMD EPYC)"}, {"method": "PBE", "program": "VASP 6.6.1", "values": {"formation energy": -0.688}}, {"method": "PBE", "program": "our DFT code", "values": {"formation energy": -0.694}, "vCPU_hours": 0.28, "longest_run": "Our DFT code, PBE single point (8 atoms, 4×4×4 k-mesh, spin-polarised): 36 s on 4 vCPUs (Intel Xeon)"}, {"method": "PBEsol", "program": "our DFT code", "values": {"formation energy": -0.701}, "vCPU_hours": 0.27, "longest_run": "Our DFT code, PBEsol single point (8 atoms, 4×4×4 k-mesh, spin-polarised): 37 s on 4 vCPUs (Intel Xeon)"}, {"method": "PBEsol", "program": "VASP 6.6.1", "values": {"formation energy": -0.694}}, {"method": "revPBE", "program": "our DFT code", "values": {"formation energy": -0.658}, "vCPU_hours": 0.25, "longest_run": "Our DFT code, revPBE single point with band energies (8 atoms, 48 k-points, bands at 198 k-points): 23 s on 4 vCPUs (Intel Xeon)"}, {"method": "RPBE", "program": "our DFT code", "values": {"formation energy": -0.659}, "vCPU_hours": 0.29, "longest_run": "Our DFT code, RPBE relaxation (8 atoms, 180 k-points, 8 steps): 41 s on 16 vCPUs (AMD EPYC)"}], "GGAs with dispersion forces": [{"method": "BEEF-vdW", "program": "VASP 6.6.1", "values": {"formation energy": -0.732}}, {"method": "optB86b-vdW", "program": "VASP 6.6.1", "values": {"formation energy": -0.748}}, {"method": "optB88-vdW", "program": "VASP 6.6.1", "values": {"formation energy": -0.782}}, {"method": "PBE+D3", "program": "our DFT code", "values": {"formation energy": -0.753}, "vCPU_hours": 0.24, "longest_run": "Our DFT code, PBE+D3 single point (8 atoms, 4×4×4 k-mesh, spin-polarised): 36 s on 4 vCPUs (Intel Xeon)"}, {"method": "rev-vdW-DF2", "program": "VASP 6.6.1", "values": {"formation energy": -0.74}}, {"method": "revPBE+D3", "program": "our DFT code", "values": {"formation energy": -0.786}, "vCPU_hours": 0.29, "longest_run": "Our DFT code, revPBE+D3 single point with band energies (8 atoms, 150 k-points, bands at 91 k-points): 23 s on 4 vCPUs (Intel Xeon)"}, {"method": "rVV10", "program": "VASP 6.6.1", "values": {"formation energy": -0.754}}, {"method": "vdW-DF-cx", "program": "VASP 6.6.1", "values": {"formation energy": -0.732}}, {"method": "vdW-DF2", "program": "VASP 6.6.1", "values": {"formation energy": -0.81}}, {"method": "vdW-DF3-opt2", "program": "VASP 6.6.1", "values": {"formation energy": -0.74}}], "meta-GGAs": [{"method": "LAK", "program": "VASP 6.6.1", "values": {"formation energy": -0.816}}, {"method": "MS2", "program": "VASP 6.6.1", "values": {"formation energy": -0.753}}, {"method": "OFR2", "program": "VASP 6.6.1", "notes": ["In our tests this functional took one or more elements, which it isn't run on, to energies that seem too low by over 0.1 eV per atom. A compound could do the same."], "values": {"formation energy": -0.729}}, {"method": "r²SCAN", "program": "our DFT code", "values": {"formation energy": -0.808, "cohesive energy": 3.19}, "vCPU_hours": 0.26, "longest_run": "Our DFT code, r²SCAN relaxation (8 atoms, 240 k-points, 9 steps): 2.1 min on 4 vCPUs (AMD EPYC 7R13)"}, {"method": "r²SCAN", "program": "VASP 6.6.1", "values": {"formation energy": -0.813, "cohesive energy": 3.18}}, {"method": "r²SCAN", "program": "ABINIT 10.8.3", "values": {"formation energy": -0.81}}, {"method": "r²SCAN+D3", "program": "our DFT code", "values": {"formation energy": -0.829}, "vCPU_hours": 0.29, "longest_run": "Our DFT code, r²SCAN+D3 single point (8 atoms, 4×4×4 k-mesh, spin-polarised): 40 s on 4 vCPUs (Intel Xeon)"}, {"method": "r²SCAN+D4", "program": "our DFT code", "values": {"formation energy": -0.81}, "vCPU_hours": 0.29, "longest_run": "Our DFT code, r²SCAN+D4 single point (8 atoms, 4×4×4 k-mesh, spin-polarised): 41 s on 4 vCPUs (Intel Xeon)"}, {"method": "r²SCAN+rVV10", "program": "our DFT code", "values": {"formation energy": -0.813, "cohesive energy": 3.33}, "vCPU_hours": 0.28, "longest_run": "Our DFT code, r²SCAN+rVV10 single point (8 atoms, 4×4×4 k-mesh, spin-polarised): 42 s on 4 vCPUs (Intel Xeon)"}, {"method": "r²SCAN-L", "program": "VASP 6.6.1", "notes": ["In our tests this functional took one or more elements, which it isn't run on, to energies that seem too low by over 0.1 eV per atom. A compound could do the same."], "values": {"formation energy": -0.795}}, {"method": "SCAN", "program": "VASP 6.6.1", "values": {"formation energy": -0.778}}, {"method": "r²SCAN+rVV10, corrected for spin–orbit coupling", "program": "our DFT code", "structure_from": "r²SCAN+rVV10", "spin_orbit_shift_from": {"formation energy": "r²SCAN+rVV10+SOC in our DFT code"}, "values": {"formation energy": -0.807}, "vCPU_hours": 0.022, "longest_run": "Our DFT code, r²SCAN+rVV10+SOC single point with band energies (8 atoms, 36 k-points, bands at 14 k-points): 5 s on 16 vCPUs (AMD EPYC)"}, {"method": "r²SCAN, corrected for spin–orbit coupling", "program": "our DFT code", "structure_from": "r²SCAN", "spin_orbit_shift_from": {"formation energy": "r²SCAN+SOC in our DFT code"}, "values": {"formation energy": -0.802}, "vCPU_hours": 0.013, "longest_run": "Our DFT code, r²SCAN+SOC single point with band energies (8 atoms, 36 k-points, bands at 13 k-points): 12 s on 4 vCPUs (Intel Xeon 6975P-C)"}], "hybrid functionals": [{"method": "HSE06", "program": "our DFT code", "values": {"formation energy": -0.738}, "vCPU_hours": 0.61, "longest_run": "Our DFT code, r²SCAN relaxation (8 atoms, 240 k-points, 9 steps): 2.1 min on 4 vCPUs (AMD EPYC 7R13)"}, {"method": "HSE06", "program": "VASP 6.6.1", "values": {"formation energy": -0.728}}, {"method": "HSE06+D3", "program": "our DFT code", "values": {"formation energy": -0.8}, "vCPU_hours": 0.8, "longest_run": "Our DFT code, r²SCAN+rVV10 single point (8 atoms, 4×4×4 k-mesh, spin-polarised): 42 s on 4 vCPUs (Intel Xeon)"}, {"method": "HSEsol", "program": "our DFT code", "values": {"formation energy": -0.748}, "vCPU_hours": 1.2, "longest_run": "Our DFT code, HSEsol relaxation (8 atoms, 36 k-points, 5 steps): 2.3 min on 16 vCPUs (AMD EPYC)"}, {"method": "PBE0", "program": "our DFT code", "values": {"formation energy": -0.748}, "vCPU_hours": 0.65, "longest_run": "Our DFT code, r²SCAN relaxation (8 atoms, 240 k-points, 9 steps): 2.1 min on 4 vCPUs (AMD EPYC 7R13)"}, {"method": "r²SCAN0", "program": "our DFT code", "values": {"formation energy": -0.819}, "vCPU_hours": 0.6, "longest_run": "Our DFT code, r²SCAN relaxation (8 atoms, 240 k-points, 9 steps): 2.1 min on 4 vCPUs (AMD EPYC 7R13)"}, {"method": "r²SCANh", "program": "our DFT code", "values": {"formation energy": -0.812}, "vCPU_hours": 0.62, "longest_run": "Our DFT code, r²SCAN relaxation (8 atoms, 240 k-points, 9 steps): 2.1 min on 4 vCPUs (AMD EPYC 7R13)"}, {"method": "HSE06, corrected for spin–orbit coupling", "program": "our DFT code", "structure_from": "HSE06", "spin_orbit_shift_from": {"formation energy": "r²SCAN+SOC in our DFT code"}, "values": {"formation energy": -0.732}, "vCPU_hours": 0.28, "longest_run": "Our DFT code, HSE06+SOC single point with band energies (8 atoms, 3×3×3 k-mesh, bands at 1 k-point): 57 s on 16 vCPUs (AMD EPYC)"}]}, "without_a_value": [{"methods": ["B3LYP in our DFT code"], "why": "It ran, and gave no value of this that we count. Its report says: Elemental Sb couldn't be calculated in B3LYP, so there is no formation energy."}, {"methods": ["AM05 in VASP"], "why": "It ran, and gave no value of this that we count. Its report says: Elemental S couldn't be calculated in AM05, so there is no formation energy."}]}